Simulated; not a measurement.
{"formula": "BaIrP", "space_group": "P2_13", "property": "electron–phonon coupling and superconductivity", "method": {"name": "Harmonic phonons and their coupling to the electrons by linear response in r²SCAN, without spin–orbit coupling, and then the isotropic Eliashberg equations, with an assumed μ* of 0.13, the conventional value (arXiv:cond-mat/9604124), which we take at the phonons' root mean square energy", "program": "dft", "known_error": "In our tests on 39 superconductors it gave 0.3 to 5.5 times the measured transition temperature, and typically 1.3 times, on 20 its λ was typically 1.5 times the value inferred from experiment, and a few metals that hardly superconduct, or don't, got transitions of up to 12 K."}, "notes": ["The mesh of phonons stands for a supercell 11 Å wide. The electrons' smearing of 0.4 eV, with which the phonons were calculated, can hide a weak charge-density wave. For the sums over the Fermi surface, the phonons and their coupling were interpolated onto a much denser mesh.", "With an eighth of the points on the mesh for the Fermi surface, λ comes out within 1%. The full mesh's density of states is within 3% of the converged one. The phonons' own mesh wasn't refined. At q = (0.5, 0, 0) and q = (0.5, 0.5, 0.5) in the reciprocal axes of the cell that is given, where a distortion would double the primitive cell, the phonons are merely interpolated, so an instability there could be missed.", "Spin–orbit coupling is left out, which may matter with Ir.", "A transition temperature of zero means that none was found down to 0.1 K.", "The remaining notes are on the crystal's structure and ground state.", "A real form can lie above another if it is made at high pressure or temperature. DFT can also misrank two forms, as r²SCAN puts rutile above anatase, and hcp Co above bcc."], "caution": "The crystal's structure or ground state is in some doubt; see the notes after the results.", "values": {"electron_phonon_coupling_lambda": 0.3, "lambda_by_the_element_that_moves": {"Ba": 0.08, "Ir": 0.09, "P": 0.13}, "three_lowest_branches_share_of_lambda_percent": 13, "most_strongly_coupled_share_of_the_zone_that_gives_half_of_lambda_percent": 43, "superconducting_temperature_K": 0.0, "superconducting_temperature_at_other_mu_star_K": {"0.10": 0, "0.16": 0}, "superconducting_temperature_anisotropic_K": 0.0, "sommerfeld_coefficient_with_phonon_enhancement_mJ_per_K2_per_mol_of_formula_units": 2.5, "states_of_both_spins_at_fermi_level_per_eV_per_atom": 0.28, "plasma_energy_eV": 2.4, "root_mean_square_fermi_speed_1e6_m_per_s": 0.42, "coupling_weighted_logarithmic_mean_phonon_energy_meV": 18, "coupling_weighted_root_mean_square_phonon_energy_meV": 26, "lambda_times_mean_square_phonon_energy_meV2": 190, "phonon_energy_below_which_half_of_lambda_lies_meV": 17, "highest_phonon_energy_meV": 47}, "structure": {"cell": {"a": 6.501}, "sites": [["Ba", "4a", 0.1203, 0.1203, 0.1203], ["Ir", "4a", 0.8475, 0.8475, 0.8475], ["P", "4a", 0.4029, 0.4029, 0.4029]], "relaxed_in": "r²SCAN", "starting_structure": "a calculated one from the Materials Project"}, "ground_state": {"method": "r²SCAN", "program": "dft", "energy_above_hull_meV_per_atom": 19, "magnetic_order": "none"}, "notes_on_the_results": {"notes": ["The remaining notes are on the crystal's structure and ground state.", "The crystal lies 19 meV per atom above another structure of this formula, one built by analogy with a form of BaPdP, in space group Cmce."]}, "run_times": {"this_property": ["r²SCAN single point, 2 runs (12 atoms): 5 s (32 k-points) and 45 s (432 k-points) on 4 vCPUs.", "r²SCAN relaxation (12 atoms, 128 k-points, 2 steps): 14 s on 4 vCPUs (AMD EPYC).", "r²SCAN DFPT electron–phonon coupling with its ground state, Boltzmann resistivity and Eliashberg equations (12 atoms, 108 k-points, 4-point q-mesh, 2,048-point fine k- and q-mesh): 39 min on 16 vCPUs (AMD EPYC).", "Together these used 11 vCPU-hours."]}}